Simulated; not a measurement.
{"molecule": "Zn(NHMe)", "what": "The cross section and rate for the ionisation of (methylamido)zinc by electrons, with its polarisability, in the gas", "formula": "CH4NZn", "ligands": {"NHMe": "methylamido"}, "about": "Each species is calculated as one molecule in vacuum, in its lowest form found. Molecules are chosen to fill series, and some have never been made.", "series": ["The ions of M(NHMe), in the gas", "The ions of ZnX, in the gas"], "method": {"structure": "The lowest form found of the neutral, a doublet, from starts that the learned potential OrbMol-v2 proposed. It was relaxed in ωB97X-D3(BJ), in PySCF.", "cross_section": "The binary-encounter-Bethe (BEB) model of Kim and Rudd (Phys. Rev. A 50, 3954), a formula with no fitted constant, on the binding and kinetic energies of Hartree–Fock orbitals from PySCF 2.15.1. Those are in def2-TZVP. The level with the largest share (78%) of the orbital that ωB97X-D3(BJ)'s ion lacks is moved to ωB97M-V's vertical ionisation energy, as is any that lies above that, and the others keep Hartree–Fock's energies, which are often too deep. The rates depend strongly on those levels, so they're rougher than the peak. It's the total over all the ions that a collision gives, but leaves out excitation followed by autoionisation. Orbitals of like energies are listed together. Atoms beyond Ne have that basis uncontracted, and SBKJC core potentials, after Huo and Kim (Chem. Phys. Lett. 319, 576). Ionisation from those cores is left out.", "on_G₀W₀'s_levels": "The same sum, on ωB97X-D3(BJ)'s orbitals in that basis, with their binding energies from PySCF's G₀W₀ (density-fitted, by analytic continuation), and with no level moved. Each estimates a band of the photoelectron spectrum, without spin–orbit coupling, though beyond about 20 eV a real band often breaks up into satellites. Levels that DFT puts deeper than 40 eV only keep DFT's energies, and are marked so. A level's make-up is Löwdin's, in the free atoms' orbitals. Each spin has levels of its own, which only roughly stand for the ion's multiplets.", "dipole_and_polarisability": "ωB97M-V without its VV10 term, in PySCF, with all electrons in x2c-TZVPPall and diffuse functions. The polarisability is the electronic part alone, from the dipole in small static fields."}, "checks_against_measurements": ["On 13 measured peak cross sections of main-group molecules (etchants, CO2 and halides of Si, Ga, Ge and Sn), BEB on Hartree–Fock's levels is off by a mean of 1.54 Å² (20.6%), and it misses the limits that were set beforehand (20% in values, 50% in their differences, and 85% of those with the right sign). Its mean signed error is -9.8%, and its largest is 3.71 Å². Its differences between related molecules are 38% off, and 10 of the 11 that are clearly not zero have the right sign. On those 13, BEB on G₀W₀'s levels is off by 22.7%, and misses the limits too. On 7 more (alcohols, oxides of nitrogen and C2H2), which are too few to judge, the two are off by 12.5% and 20.6%, or 16.1% and 19.5% with a rough value for SiMe4.", "The rates, and the cross sections away from the peak, aren't checked.", "On 240 measured photoelectron bands up to 20 eV, of 50 small closed-shell molecules with no metal (matched in order), G₀W₀ is off by a mean of 0.24 eV (1.6%) and at most 1.0 eV, which passes the limit of 3% that was set beforehand. On 58 measured first bands of closed shells, many with heavy atoms, G₀W₀ is off by a mean of 0.15 eV (1.3%) and at most 0.5 eV, which passes the limit of 3% that was set beforehand. Radicals' aren't checked.", "On 16 measured polarisabilities (of hydrides, halides, three metallocenes and OsO4), ωB97M-V is off by a mean of 0.31 Å³ (3.6%), which passes the limit of 6% that was set beforehand, as do its trends. It had no case like this one, so this counts as unchecked."], "doubts": ["Some of these results are doubtful; see the notes after them."], "vertical_ionisation_energy_eV": {"ωB97M-V": 7.83, "PBE0-D3(BJ)": 7.69, "r²SCAN-D4": 7.73, "B2GP-PLYP-D3(BJ)": 7.91, "CCSD(T)": 7.85}, "Hartree–Fock_orbitals_[binding_eV,kinetic_eV,electrons]": [[8.0, 20.2, 1, "moved to the ionisation energy"], [9.0, 41.6, 1], [9.4, 41.1, 1], [11.9, 41.8, 1], [12.5, 40.6, 1], [14.5, 37.9, 2], [15.3, 28.9, 2], [16.4, 38.5, 2], [21.4, 288.6, 6], [21.6, 301.9, 4], [23.6, 56.2, 2], [30.4, 48.3, 2], [106.1, 151.1, 6], [158.3, 79.2, 2], [305.6, 436.0, 2], [421.9, 602.0, 2]], "BEB_cross_section_Å²": {"8 eV": 0.0259, "10 eV": 0.46, "12 eV": 1.03, "15 eV": 1.95, "20 eV": 3.65, "30 eV": 6.04, "50 eV": 8.04, "70 eV": 8.49, "100 eV": 8.32, "200 eV": 6.86, "500 eV": 4.3, "1000 eV": 2.73}, "its_peak": {"eV": 76, "Å²": 8.5}, "BEB_rate_coefficient_for_Maxwellian_electrons_m³_per_s": {"kT = 2 eV": {"value": 5.3e-16, "with_the_methods'_highest_and_lowest_ionisation_energies": [5.1e-16, 5.6e-16]}, "kT = 3 eV": {"value": 3.1e-15, "with_the_methods'_highest_and_lowest_ionisation_energies": [3e-15, 3.2e-15]}, "kT = 5 eV": {"value": 1.5e-14, "with_the_methods'_highest_and_lowest_ionisation_energies": [1.5e-14, 1.5e-14]}, "kT = 10 eV": {"value": 6.6e-14, "with_the_methods'_highest_and_lowest_ionisation_energies": [6.5e-14, 6.6e-14]}}, "on_G₀W₀'s_levels": {"G₀W₀_levels_[binding_eV,kinetic_eV,electrons,make-up]": [[7.8, 28.7, 1, "56% Zn 4s, 25% N 2p"], [8.3, 44.4, 1, "78% N 2p"], [8.7, 43.3, 1, "71% N 2p"], [11.4, 47.2, 1, "43% N 2p"], [11.9, 47.1, 1, "35% N 2p, 22% H 1s"], [13.8, 47.2, 2, "36% C 2p, 31% N 2p"], [14.5, 37.0, 2, "52% C 2p, 29% H 1s"], [15.3, 86.5, 2, "32% C 2p, 26% N 2p"], [16.9, 296.0, 8, "97% Zn 3d"], [17.1, 234.4, 2, "76% Zn 3d"], [21.2, 43.1, 2, "34% H 1s, 30% C 2s"], [26.2, 48.6, 2, "49% N 2s"], [90.2, 150.5, 6, "100% Zn 3p", "DFT's"], [137.5, 78.8, 2, "100% Zn 3s", "DFT's"], [279.7, 435.5, 2, "99% C 1s", "DFT's"], [391.1, 601.5, 2, "100% N 1s", "DFT's"]], "BEB_cross_section_Å²": {"8 eV": 0.0217, "10 eV": 0.527, "12 eV": 1.11, "15 eV": 2.09, "20 eV": 3.9, "30 eV": 6.47, "50 eV": 8.63, "70 eV": 9.16, "100 eV": 9.06, "200 eV": 7.62, "500 eV": 4.87, "1000 eV": 3.1}, "its_peak": {"eV": 78, "Å²": 9.2}, "BEB_rate_coefficient_for_Maxwellian_electrons_m³_per_s": {"kT = 2 eV": 5.8e-16, "kT = 3 eV": 3.3e-15, "kT = 5 eV": 1.6e-14, "kT = 10 eV": 7e-14}, "agreement": "Its first level, at 7.82 eV, is within 1% of ωB97M-V's vertical ionisation energy. Its peak is 8% above that on Hartree–Fock's levels, and its rate at kT = 3 eV is 8% above theirs."}, "in_ωB97M-V": {"dipole_moment_D": 0.65, "mean_polarisability_Å³": 9.22}, "atoms_in_ωB97X-D3(BJ)_Å": "Zn 0.000 0.000 0.000; C 0.586 1.604 -2.385; N 0.847 0.387 -1.624; H -0.479 1.851 -2.341; H 1.140 2.486 -2.035; H 0.832 1.459 -3.445; H 1.828 0.141 -1.661", "notes_on_the_results": {"doubts": ["In ωB97M-V, Zn(NHMe)⁺ at the neutral's structure is a mixture of spins (⟨S²⟩ is 0.23, against 0.00 for a pure singlet), and no energy is corrected for that."]}, "run_times": ["ωB97X-D3(BJ) relaxations of a neutral species, with its vibrations, and its single points in four functionals and with spin–orbit coupling, and its ions at that structure, its Hartree–Fock orbitals and its dipole in small fields, in PySCF (7 atoms): 324 s on 4 vCPUs (AMD EPYC).", "ωB97X-D3(BJ) single points of a neutral and its cation, with the neutral's Hartree–Fock orbitals and G0W0 levels, in PySCF (7 atoms): 89 s on 4 vCPUs (AMD EPYC)."]}